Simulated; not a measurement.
{"formula": "Au2Al2Sn", "space_group": "I4/mmm", "property": "Mössbauer parameters", "of": {"nucleus": "197Au"}, "method": {"name": "r²SCAN", "program": "dft", "known_error": "Those of linear gold(I) were 11 to 38% too small, and those of square-planar gold(III) up to 1.9 mm/s off, most of all where the measured one is near zero."}, "notes": ["Spin–orbit coupling is left out, which can move the gradients at and beside Au and Sn. In our tests it moved some heavy elements' by next to nothing, and Bi's in Bi₂Se₃ by over half.", "The line was fitted to shifts from −1.47 to +2.45 mm/s, so one outside that range may be further off."], "values": {"sites": {"Au": {"isomer_shift_mm_per_s": null, "quadrupole_splitting_mm_per_s": -1.82, "Vzz_1e21_V_per_m2": -17.1, "asymmetry": 0, "Vzz_axis": "along c (towards a neighbouring Au)"}}}, "structure": {"cell": {"a": 4.03, "c": 11.979}, "sites": [["Au", "4e", 0, 0, 0.3824], ["Al", "4d", 0, 0.5, 0.25], ["Sn", "2a", 0, 0, 0]], "relaxed_in": "r²SCAN", "starting_structure": "a calculated one from the Alexandria database"}, "ground_state": {"method": "r²SCAN", "program": "dft", "energy_above_hull_meV_per_atom": 124, "magnetic_order": "none"}, "notes_on_the_results": {"notes": ["The parameters are for atoms at rest. Velocities are for the γ ray of 77.3 keV. The splitting has the sign of eQVzz, for the ground level's tabulated quadrupole moment Q of +547 mb (Stone, IAEA, INDC(NDS)-0833, 2021).", "At Au the isomer shift comes out as +4.73 mm/s.", "By Löwdin's projections in the DFT code, Au's d orbitals hold 9.56 electrons, and dxy + dx²−y² − (dxz + dyz)/2 − dz² is +0.02, with z along the axis of Vzz. These counts move charge from anions to cations, so they compare only between sites with like neighbours, and to about 0.03 electron. A positive imbalance makes Vzz more positive, but uneven p orbitals, which aren't counted, often outweigh it.", "The isomer shift is against a source in Pt, from the density at the nucleus by a straight line that is fitted to the measured shifts of 12 sites. It misses those by nearly a fifth of their range, so the shift isn't given as a value."]}, "run_times": {"this_property": ["r²SCAN single point with electric field gradients (5 atoms, 4,000 k-points): 77 s on 4 vCPUs (Intel Xeon).", "r²SCAN single point with electric field gradients on a coarser k-mesh as a check (5 atoms, 1,944 k-points): 22 s on 4 vCPUs (Intel Xeon).", "r²SCAN single point (5 atoms, 864 k-points): 12 s on 4 vCPUs (Intel Xeon).", "Together these used 7.4 vCPU-minutes."]}}